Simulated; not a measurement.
{"formula": "IrInSn3", "space_group": "Pmma", "property": "Mössbauer parameters", "of": {"nucleus": "119Sn"}, "method": {"name": "r²SCAN", "program": "dft", "known_error": "In our tests its isomer shifts missed 27 measured ones by 0.12 mm/s on average, and its splittings were typically a quarter off, and too large for tin(II)."}, "notes": ["The parameters are for atoms at rest. Velocities are for the γ ray of 23.87 keV. The splitting has the sign of eQVzz, for the excited level's tabulated quadrupole moment Q of −132 mb (Stone, IAEA, INDC(NDS)-0833, 2021). A site's number counts its element's sites in the structure's order.", "The isomer shift is against CaSnO₃ or SnO₂, from the density at the nucleus by a straight line that is fitted to the measured shifts of 27 sites. How well it ranks similar crystals hasn't been tested.", "Spin–orbit coupling is left out, which can move the gradients at and beside Ir, In and Sn. In our tests it moved some heavy elements' by next to nothing, and Bi's in Bi₂Se₃ by over half.", "The remaining notes are on the crystal's structure and ground state.", "r²SCAN puts grey tin, the reference for Sn, about 0.1 eV per atom too far below white tin, the metal (against the real difference in Mehl et al., arXiv:2010.07168). So a metal's formation energy can be about 0.1 eV too high for each Sn atom, as our fit to measured intermetallics also finds, with a wide scatter. That changes its energy above the hull only where elemental Sn is a competing phase."], "values": {"sites": {"Sn1": {"isomer_shift_mm_per_s": 2.06, "quadrupole_splitting_mm_per_s": -1.37, "Vzz_1e21_V_per_m2": 16.5, "asymmetry": 0.11, "Vzz_axis": "along a"}, "Sn2": {"isomer_shift_mm_per_s": 2.04, "quadrupole_splitting_mm_per_s": -1.4, "Vzz_1e21_V_per_m2": 15.8, "asymmetry": 0.64, "Vzz_axis": "along b"}}, "mean_isomer_shift_mm_per_s": 2.05}, "structure": {"cell": {"a": 8.886, "b": 4.513, "c": 6.098}, "sites": [["Ir", "2e", 0.25, 0, 0.003], ["In", "2f", 0.25, 0.5, 0.7375], ["Sn", "2f", 0.25, 0.5, 0.2604], ["Sn", "4i", 0.0024, 0, 0.7399]], "relaxed_in": "r²SCAN", "starting_structure": "a calculated one from the Alexandria database"}, "ground_state": {"method": "r²SCAN", "program": "dft", "energy_above_hull_meV_per_atom": 116, "magnetic_order": "none"}, "notes_on_the_results": {"notes": ["By Löwdin's projections, Sn1's valence shell holds 1.41 s and 2.53 p electrons, of which the p orbital along the axis of Vzz holds 0.76 electrons, and the two across it 0.89 each on average; Sn2's valence shell holds 1.41 s and 2.52 p electrons, of which the p orbital along the axis of Vzz holds 0.77 electrons, and the two across it 0.88 each on average. These counts move charge from anions to cations, so they compare only between sites with like neighbours, and to about 0.03 electron. In our tests an imbalance of under 0.2 electron followed the gradient poorly. In a few test crystals an s electron was worth about +3.6 mm/s of shift, and a p electron −0.4.", "The remaining notes are on the crystal's structure and ground state.", "Another structure of this formula, one from our own calculations in space group P3_121, lies 66 meV per atom below the crystal."]}, "run_times": {"this_property": ["r²SCAN single point with electric field gradients, 2 runs (10 atoms): 20 s (1,638 k-points) and 23 s (800 k-points) on 16 vCPUs.", "r²SCAN single point (10 atoms, 378 k-points): 65 s on 4 vCPUs (Intel Xeon).", "Together these used 16 vCPU-minutes."]}}